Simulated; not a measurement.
{"formula": "Ca2MgSnCl8", "space_group": "P2/m", "property": "orbital make-up of the electronic states", "method": {"name": "r²SCAN+rVV10, with Löwdin's projections of the states", "program": "our DFT code", "known_error": "In our tests on 61 crystals, our DFT code and VASP agreed within 0.05 eV on a centre and 1 point on a share nine times in ten, but another choice of orbitals often changes a share by 10 to 60% of itself, and typically moves a centre by 0.1 eV, or by 0.3 for an early metal's d and 0.7 for a metal's p."}, "notes": ["Our DFT code projects the states on free atoms' orbitals, made orthogonal by Löwdin's method, and our own script averages over energy, so counts and shares are approximate.", "A shell's centre is the mean energy of the middle 80% of its filled states, over all its element's atoms, and its marks are the means around their 10% and 90% points. Its count includes its share of the bonds, so a formally empty shell has one too.", "Energies are from the valence-band top, and states are counted down to −17 eV. A shell may have gaps between its marks, so its centre is a mean and needn't be a level. Weight in a distant band can pull a mark far out, and the centre too.", "The shares of the highest filled and the lowest empty state are means over any states that are degenerate with them. Those within 0.3 eV can differ, since a flatter band nearby can outweigh that state.", "The rest of the states lies in shells that aren't named, such as most elements' outer s, or in no orbital, as between the atoms. Most metals' empty p shells aren't projected on, so their neighbours' counts and shares take in part of that weight.", "The empty d shell of Ca is projected on for the shares, and not for the counts.", "The d shell of Ca is wide enough to take in part of the neighbours' states, so its weight in the filled states can be too high.", "These states are calculated without spin–orbit coupling, which would split Sn 5p.", "The remaining notes are on the crystal's structure and ground state.", "The gap of a halide in r²SCAN+rVV10 is typically 25 to 35% too narrow, by our tests."], "values": {"filled_shells": {"Sn 5s": {"electrons_per_atom": 2.0, "centre_eV": -4.49, "lower_mark_eV": -7.3, "upper_mark_eV": -0.3}, "Sn 5p": {"electrons_per_atom": 1.3, "centre_eV": null, "lower_mark_eV": null, "upper_mark_eV": -2.8}, "Cl 3p": {"electrons_per_atom": 5.7, "centre_eV": -2.71, "lower_mark_eV": -4.0, "upper_mark_eV": -1.7}}, "shares_within_0.3_eV_of_the_valence_band_top_percent": {"Cl 3p": 63, "Sn 5s": 33, "Ca 3d": 2, "the rest": 2}, "shares_within_0.3_eV_of_the_conduction_band_bottom_percent": {"Sn 5p": 74, "Cl 3p": 12, "Ca 3d": 3, "the rest": 10}, "shares_of_the_highest_filled_state_percent": {"Cl 3p": 65, "Sn 5s": 32, "Ca 3d": 1, "the rest": 1}, "shares_of_the_lowest_empty_state_percent": {"Sn 5p": 73, "Cl 3p": 12, "Ca 3d": 1, "the rest": 13}}, "structure": {"cell": {"a": 6.079, "b": 8.176, "c": 6.373, "beta": 90.18}, "sites": [["Ca", "2i", 0, 0.2397, 0], ["Mg", "1g", 0.5, 0, 0.5], ["Sn", "1h", 0.5, 0.5, 0.5], ["Cl", "2m", 0.2511, 0, 0.824], ["Cl", "2n", 0.2349, 0.5, 0.8565], ["Cl", "4o", 0.2681, 0.223, 0.345]], "relaxed_in": "r²SCAN+rVV10", "starting_structure": "a calculated one from the Alexandria database"}, "ground_state": {"method": "r²SCAN+rVV10", "program": "our DFT code", "energy_above_hull_meV_per_atom": 39, "magnetic_order": "none"}, "notes_on_the_results": {"notes": ["Part of Sn 5p lies far down, among the s bands, which pull its lower mark down to −15.0 eV, and can pull its centre too, which comes out at −5.38 eV, so neither is given as a value."]}, "run_times": {"this_property": ["Our DFT code, r²SCAN+rVV10 single point with density of states, 2 runs (12 atoms, 48 k-points, 567-point k-mesh for the density of states): 30 to 37 s each on 16 vCPUs (Intel Xeon).", "Of these, the runs added for the analysis of the shells (methods run: r²SCAN+rVV10) used 9.9 vCPU-minutes.", "Of these, the runs added for the analysis of the band edges (methods run: r²SCAN+rVV10) used 8.0 vCPU-minutes.", "A calculation may also rest on runs that weren't added for it."]}}